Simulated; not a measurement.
{"formula": "Li2Pb9(P4O13)2(P2O7)2", "space_group": "P-1", "property": "electric field gradients and quadrupole couplings", "method": {"name": "r²SCAN", "program": "dft", "known_error": "In our tests on 74 crystals, 83 quadrupole couplings of various elements lay typically 10% from the measured ones, and within 25% four times in five, though small ones can be far off."}, "notes": ["The gradients are for atoms at rest. Vzz is the tensor's principal value of largest size. A coupling is the size of eQVzz/h, for the isotope's tabulated quadrupole moment Q (Stone, IAEA, INDC(NDS)-0833, 2021). A site's number counts its element's sites in the structure's order.", "Spin–orbit coupling is left out, which can move the gradients at and beside Pb. In our tests it moved some heavy elements' by next to nothing, and Bi's in Bi₂Se₃ by over half.", "The remaining notes are on the crystal's structure and ground state.", "The gap in r²SCAN is typically 20 to 30% too narrow, by our tests.", "With spin–orbit coupling a gap in r²SCAN is usually too narrow, so it needn't be nearer the real one than the gap without."], "caution": "Some of these results are doubtful; see the notes after them.", "values": {"sites": {"Li": {"Vzz_1e21_V_per_m2": 0.116, "asymmetry": 0.62, "Vzz_axis": "at 79° to its shortest bond (to O)", "isotope": "7Li", "quadrupole_coupling_size_MHz": 0.112, "highest_NQR_line_MHz": 0.06}, "Pb1": {"Vzz_1e21_V_per_m2": -18.2, "asymmetry": 0.95}, "Pb2": {"Vzz_1e21_V_per_m2": -8.27, "asymmetry": 0.35}, "Pb3": {"Vzz_1e21_V_per_m2": -7.04, "asymmetry": 0.48}, "Pb4": {"Vzz_1e21_V_per_m2": -14.8, "asymmetry": 0.79}, "Pb5": {"Vzz_1e21_V_per_m2": -15.4, "asymmetry": 0.76}, "P1": {"Vzz_1e21_V_per_m2": 5.87, "asymmetry": 0.33}, "P2": {"Vzz_1e21_V_per_m2": -6.58, "asymmetry": 0.79}, "P3": {"Vzz_1e21_V_per_m2": 5.73, "asymmetry": 0.22}, "P4": {"Vzz_1e21_V_per_m2": 7.11, "asymmetry": 0.16}, "P5": {"Vzz_1e21_V_per_m2": 5.97, "asymmetry": 0.13}, "P6": {"Vzz_1e21_V_per_m2": -7.33, "asymmetry": 0.6}, "O1": {"Vzz_1e21_V_per_m2": 7.69, "asymmetry": 0.46, "isotope": "17O", "quadrupole_coupling_size_MHz": 4.76, "highest_NQR_line_MHz": 1.38}, "O2": {"Vzz_1e21_V_per_m2": 7.76, "asymmetry": 0.05, "isotope": "17O", "quadrupole_coupling_size_MHz": 4.8, "highest_NQR_line_MHz": 1.44}, "O3": {"Vzz_1e21_V_per_m2": 12.4, "asymmetry": 0.58, "isotope": "17O", "quadrupole_coupling_size_MHz": 7.7, "highest_NQR_line_MHz": 2.18}, "O4": {"Vzz_1e21_V_per_m2": 7.88, "asymmetry": 0.16, "isotope": "17O", "quadrupole_coupling_size_MHz": 4.88, "highest_NQR_line_MHz": 1.46}, "O5": {"Vzz_1e21_V_per_m2": 8.89, "asymmetry": 0.59, "isotope": "17O", "quadrupole_coupling_size_MHz": 5.5, "highest_NQR_line_MHz": 1.56}, "O6": {"Vzz_1e21_V_per_m2": 7.61, "asymmetry": 0.36, "isotope": "17O", "quadrupole_coupling_size_MHz": 4.71, "highest_NQR_line_MHz": 1.38}, "O7": {"Vzz_1e21_V_per_m2": 8.25, "asymmetry": 0.15, "isotope": "17O", "quadrupole_coupling_size_MHz": 5.11, "highest_NQR_line_MHz": 1.53}, "O8": {"Vzz_1e21_V_per_m2": 7.71, "asymmetry": 0.44, "isotope": "17O", "quadrupole_coupling_size_MHz": 4.77, "highest_NQR_line_MHz": 1.38}, "O9": {"Vzz_1e21_V_per_m2": 8.61, "asymmetry": 0.4, "isotope": "17O", "quadrupole_coupling_size_MHz": 5.33, "highest_NQR_line_MHz": 1.55}, "O10": {"Vzz_1e21_V_per_m2": 7.25, "asymmetry": 0.31, "isotope": "17O", "quadrupole_coupling_size_MHz": 4.49, "highest_NQR_line_MHz": 1.32}, "O11": {"Vzz_1e21_V_per_m2": 13.0, "asymmetry": 0.45, "isotope": "17O", "quadrupole_coupling_size_MHz": 8.06, "highest_NQR_line_MHz": 2.33}, "O12": {"Vzz_1e21_V_per_m2": 8.26, "asymmetry": 0.09, "isotope": "17O", "quadrupole_coupling_size_MHz": 5.11, "highest_NQR_line_MHz": 1.53}, "O13": {"Vzz_1e21_V_per_m2": 8.46, "asymmetry": 0.37, "isotope": "17O", "quadrupole_coupling_size_MHz": 5.24, "highest_NQR_line_MHz": 1.53}, "O14": {"Vzz_1e21_V_per_m2": 7.92, "asymmetry": 0.5, "isotope": "17O", "quadrupole_coupling_size_MHz": 4.9, "highest_NQR_line_MHz": 1.41}, "O15": {"Vzz_1e21_V_per_m2": 13.9, "asymmetry": 0.27, "isotope": "17O", "quadrupole_coupling_size_MHz": 8.59, "highest_NQR_line_MHz": 2.54}, "O16": {"Vzz_1e21_V_per_m2": 13.0, "asymmetry": 0.54, "isotope": "17O", "quadrupole_coupling_size_MHz": 8.03, "highest_NQR_line_MHz": 2.29}, "O17": {"Vzz_1e21_V_per_m2": 7.81, "asymmetry": 0.4, "isotope": "17O", "quadrupole_coupling_size_MHz": 4.83, "highest_NQR_line_MHz": 1.41}, "O18": {"Vzz_1e21_V_per_m2": 7.84, "asymmetry": 0.32, "isotope": "17O", "quadrupole_coupling_size_MHz": 4.85, "highest_NQR_line_MHz": 1.43}, "O19": {"Vzz_1e21_V_per_m2": 8.42, "asymmetry": 0.12, "isotope": "17O", "quadrupole_coupling_size_MHz": 5.21, "highest_NQR_line_MHz": 1.56}, "O20": {"Vzz_1e21_V_per_m2": 7.34, "asymmetry": 0.28, "isotope": "17O", "quadrupole_coupling_size_MHz": 4.55, "highest_NQR_line_MHz": 1.34}}}, "structure": {"cell": {"a": 7.367, "b": 7.736, "c": 15.548, "alpha": 80.48, "beta": 85.95, "gamma": 79.95}, "sites": [["Li", "2i", -0.0053, 0.4811, 0.3101], ["Pb", "1a", 0, 0, 0], ["Pb", "2i", 0.1617, 0.9745, 0.2498], ["Pb", "2i", 0.2381, 0.6399, 0.4955], ["Pb", "2i", 0.3896, 0.3077, 0.0073], ["Pb", "2i", 0.4164, 0.6817, 0.751], ["P", "2i", 0.0348, 0.6045, 0.878], ["P", "2i", 0.1847, 0.0387, 0.5903], ["P", "2i", 0.2044, 0.6365, 0.1497], ["P", "2i", 0.2753, 0.2652, 0.4257], ["P", "2i", 0.3242, 0.042, 0.8411], ["P", "2i", 0.3894, 0.265, 0.6746], ["O", "2i", 0.0005, 0.1453, 0.6102], ["O", "2i", 0.0377, 0.659, 0.7801], ["O", "2i", 0.0398, 0.5845, 0.1], ["O", "2i", 0.0913, 0.3906, 0.4274], ["O", "2i", 0.1015, 0.2626, 0.0752], ["O", "2i", 0.1381, 0.6485, 0.2432], ["O", "2i", 0.1508, 0.9847, 0.8176], ["O", "2i", 0.204, 0.842, 0.6146], ["O", "2i", 0.2267, 0.5654, 0.9149], ["O", "2i", 0.2361, 0.8179, 0.1016], ["O", "2i", 0.2461, 0.0801, 0.4906], ["O", "2i", 0.2597, 0.4313, 0.6433], ["O", "2i", 0.3094, 0.088, 0.9329], ["O", "2i", 0.3275, 0.205, 0.3382], ["O", "2i", 0.3403, 0.0954, 0.6414], ["O", "2i", 0.3503, 0.2261, 0.7781], ["O", "2i", 0.3706, 0.4921, 0.1381], ["O", "2i", 0.4082, 0.7401, 0.3426], ["O", "2i", 0.4232, 0.3402, 0.4641], ["O", "2i", 0.5039, 0.0938, 0.1742]], "relaxed_in": "r²SCAN", "starting_structure": "a measured one from the Crystallography Open Database"}, "ground_state": {"method": "r²SCAN", "program": "dft", "energy_above_hull_meV_per_atom": 3, "magnetic_order": "none"}, "notes_on_the_results": {"notes": ["We haven't compared a gradient at Pb1, Pb2, Pb3, Pb4 and Pb5 with measurement, so the known error doesn't cover it.", "Where the asymmetry is near 1, Vzz's sign and axis say little.", "The remaining notes are on the crystal's structure and ground state.", "The ground state's band edges weren't searched for again with spin–orbit coupling, so its gap with that may be too wide."]}, "run_times": {"this_property": ["r²SCAN single point with electric field gradients (63 atoms, 50 k-points): 28 s on 16 vCPUs (AMD EPYC)."]}}